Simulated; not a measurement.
{"formula": "BaAg6Se4", "space_group": "P-6m2", "property": "relaxed structure and formation energy", "method": {"name": "r²SCAN", "program": "dft", "known_error": "On compounds other than oxides and halides in our tests, it missed measured formation enthalpies by 0.06 eV per atom and volumes by 1.6% on average. Its competing phases and elements may have used any of our builds. Put on one zero, their energies agreed within 0.13 meV per atom in nine of ten, but about one magnetic run in fifty ended in another state."}, "notes": ["A learned potential took the relaxation's first steps, and DFT finished it. No distortion of lower symmetry was looked for, except any that an order of spins or orbitals brings, so the crystal may be unstable against one.", "The hull is built from a list of measured and predicted phases of these elements, in the same method. Most of those were relaxed by a learned potential and then loosely by DFT, which in a few left the potential's cell as it was.", "In our tests the cohesive energies of 22 transition metals missed by 0.4 eV per atom on average, and a compound carries its elements' errors in proportion.", "A label such as Ag1 counts that element's sites, in the structure's order.", "The formation energy is relative to fcc Ag, bcc Ba and trigonal Se.", "r²SCAN puts Cu's and Ag's filled d levels too high, so such a compound's gap is typically 0.6 to 1.1 eV too narrow, and can close."], "caution": "Some of these results are doubtful; see the notes after them.", "structure": {"cell": {"a": 8.148, "c": 4.26}, "sites": [["Ag", "3j", 0.5459, 0.4541, 0], ["Ag", "3k", 0.2064, 0.7936, 0.5], ["Ba", "1a", 0, 0, 0], ["Se", "1c", "1/3", "2/3", 0], ["Se", "3k", 0.8221, 0.1779, 0.5]], "relaxed_in": "r²SCAN", "before_relaxation": {"source": "a calculated one from the Alexandria database", "space_group": "P-6m2", "cell": {"a": 8.2, "c": 4.298}, "sites": [["Ag", "3j", 0.5443, 0.4557, 0], ["Ag", "3k", 0.2055, 0.7945, 0.5], ["Ba", "1a", 0, 0, 0], ["Se", "1c", "1/3", "2/3", 0], ["Se", "3k", 0.8209, 0.1791, 0.5]]}}, "values": {"formation_energy_eV_per_atom": -0.485, "energy_above_hull_meV_per_atom": 70, "cohesive_energy_eV_per_atom": 3.15, "band_gap_eV": 0.0, "states_at_fermi_level_per_eV_per_atom": 0.019, "unenhanced_sommerfeld_coefficient_mJ_per_K2_per_mol_of_atoms": 0.05, "density_g_per_cm3": 7.46, "volume_Å3_per_atom": 22.27, "magnetic_order": "none", "dimensions_of_bonding": 3, "is_polar": false, "nearest_neighbours_Å": {"Ag–Se": 2.73, "Ba–Se": 3.29}, "neighbours": {"Ag1": "5 Se (4 at 2.92 and 1 at 3.00 Å) and 6 Ag (2 at 2.95 and 4 at 3.37 Å)", "Ag2": "4 Se (2 at 2.73 and 2 at 2.78 Å) and 6 Ag (2 at 3.10 and 4 at 3.37 Å) [AgSe₄ tetrahedron, angles 100 to 113°]", "Ba": "6 Se at 3.29 Å [BaSe₆ trigonal prism]", "Se1": "9 Ag (6 at 2.78 and 3 at 3.00 Å)", "Se2": "6 Ag (2 at 2.73 and 4 at 2.92 Å) and 2 Ba at 3.29 Å"}, "shortest_distances_of_other_pairs_Å": {"Ag–Ba": 3.61}, "lowest_mixture_of_other_formulas": [{"formula": "BaAg8Se5", "space_group": "P2_1/m", "share_of_atoms": 0.849, "formation_energy_eV_per_atom": -0.467, "structure_is_by_analogy": true}, {"formula": "BaAg2Se2", "space_group": "Pnma", "share_of_atoms": 0.151, "formation_energy_eV_per_atom": -1.051, "structure_is_by_analogy": true}], "energy_above_that_mixture_meV_per_atom": 70}, "notes_on_the_results": {"notes": ["The states at the Fermi level are averaged over about 0.1 eV. The mesh of k-points doesn't resolve so few, so they and the Sommerfeld coefficient are only rough.", "Through its 5 Se, Ag1 shares edges with 8 Ag and 2 Ba, and corners with 12 Ag (Ag–Se–Ag 120 to 130°) and 4 Ba. Through its 4 Se, Ag2 shares edges with 6 Ag and 2 Ba, and corners with 14 Ag (Ag–Se–Ag 100 to 142°). Through its 6 Se, Ba shares faces with 2 Ba, edges with 12 Ag, and corners with 12 Ag.", "Another structure of this formula, one from Alexandria in space group I4/mmm, lies 28 meV per atom below the crystal. That structure has a formation energy of −0.513 eV per atom and 23.3 Å³ per atom, and is listed with 11 atoms in its primitive cell. On its own mesh of k-points, that structure's gap is zero in r²SCAN.", "No lower state came from starting with parallel spins.", "It has no gap, as the valence and conduction bands overlap, by at least 0.30 eV."]}, "run_times": {"relaxation_and_ground_state": ["The learned potential PET-MAD, first guess at the structure, which DFT may not use (11 atoms): 14 s on 4 vCPUs (Intel Xeon).", "r²SCAN single point, 5 runs (11 atoms): from 19 s (200 k-points, light settings) to 37 s (432 k-points) on 4 vCPUs (Intel Xeon), summing to 2.5 min.", "r²SCAN relaxation (11 atoms, 225 k-points, 4 steps): 13 s on 16 vCPUs (Intel Xeon).", "r²SCAN single point with band energies, 2 runs (11 atoms, 225 k-points): 13 s (bands at 98 k-points) and 20 s (bands at 293 k-points) on 16 vCPUs (AMD EPYC).", "r²SCAN single point with band energies (11 atoms, 225 k-points, bands at 6 k-points): 32 s on 4 vCPUs (Intel Xeon).", "Together these used 25 vCPU-minutes."]}}